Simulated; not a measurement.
{"formula": "Fe2CoZnC", "space_group": "C2/m", "property": "Bader charges", "method": {"name": "r²SCAN, with Bader's analysis of the density", "program": "our DFT code", "known_error": "In our tests on over 100 crystals, our DFT code's and VASP's mean charges of an element differed by 0.01 e in the median, and by about 0.3 e at most, in perchlorates, where our DFT code's match a calculation with all the electrons."}, "notes": ["A Bader charge is not an oxidation state: in a salt it's usually smaller, and in an alloy it also counts how the atoms share the space.", "Our own script averages the atoms' charges, and gives any maximum of the density on a bond between two like atoms of a non-metal or metalloid to those atoms.", "Electrons between the atoms, as in an electride, count as an atom's unless the density has a maximum there.", "The remaining notes are on the crystal's structure and ground state.", "r²SCAN puts the magnetic metals Cr, Fe and Co too low in energy beside many of their compounds, so one that has been made can seem unstable, most of all where that element is among its competing phases.", "r²SCAN can give a metal moments that are too large, or that the real one lacks, and can choose the wrong order."], "caution": "The crystal's structure or ground state is in some doubt; see the notes after the results.", "structure": {"cell": {"a": 5.537, "b": 5.27, "c": 3.776, "beta": 91.98}, "sites": [["Fe", "4e", 0.25, 0.25, 0], ["Co", "2c", 0, 0, 0.5], ["Zn", "2d", 0, 0.5, 0.5], ["C", "2a", 0, 0, 0]], "relaxed_in": "r²SCAN", "starting_structure": "a calculated one from the Alexandria database"}, "values": {"mean_charges_e": {"Fe": 0.54, "Co": 0.29, "Zn": 0.03, "C": -1.39}, "mean_basin_volumes_Å3": {"Fe": 10.9, "Co": 11.2, "Zn": 13.4, "C": 8.8}}, "ground_state": {"method": "r²SCAN", "program": "our DFT code", "energy_above_hull_meV_per_atom": 219, "magnetic_order": "antiferromagnetic"}, "notes_on_the_results": {"notes": ["The remaining notes are on the crystal's structure and ground state.", "The crystal's relaxation began in space group P4/mmm with 5 atoms in the primitive cell, and didn't keep that symmetry.", "Against the structure on which the magnetic orders were first compared, the lowest one's relaxation strains the crystal by up to 3.7%."]}, "run_times": {"this_property": ["Our DFT code, r²SCAN single point with Bader charges (10 atoms, 9×9×9 k-mesh, spin-polarised): 45 s on 16 vCPUs (AMD EPYC)."]}}